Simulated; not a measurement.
{"step": "NH* → H* + N*", "face": "Al₃Ti(110)", "about": "Part of a network of reactions for the thermal atomic layer deposition of Al3Ti on itself. The slab was cut from the crystal at rev-vdW-DF2's lattice (a = 3.833, c = 8.610 Å), and is 8.1 Å thick, with its lowest 57% of atoms held and Al outermost. In rev-vdW-DF2 it had the lowest surface energy of 23 endings of 9 low-index faces that aren't polar, each in its smallest cell, at chemical potentials midway between those of the film's equilibria with its two neighbouring solids. In rev-vdW-DF2's tests of this slab with Cl, CO and an adatom, a finer k-mesh than the energies' moved an energy of adsorption by up to 0.03 eV (1.9%), a wider cell (where the site was the same) by 0.007 eV (0.5%), and more held layers by 0.07 eV (4.5%), where the percentages are of those energies' mean size.", "method": "Plane-wave PAW DFT in our DFT code. rev-vdW-DF2 made the structures and vibrations, from starts that learned potentials proposed, and r²SCAN+rVV10, optB88-vdW and RPBE are single points on those structures. optB88-vdW is close kin to rev-vdW-DF2, so their agreement shows little, and RPBE has no dispersion, so it binds large fragments too weakly. A star marks what is adsorbed. Each fragment is alone in its cell on a clean face, where a film that grows is crowded and rough. Energies are electronic, with no zero-point energy unless they say so. The slab is Al66Ti18, with its lowest 48 atoms held, in a cell of 1.40 nm² by 22.5 Å, with a dipole correction. Its k-mesh is 2×2 shifted for structures and 3×3 shifted for energies, which are extrapolated from a Gaussian smearing of 0.2 eV. Each energy had a search for lower electronic states. rev-vdW-DF2's also tested for a magnet, and the other methods have spin only where it found one. Wavenumbers are with the slab held still, so by the reduced mass the stretch of a bond to one of its atoms is too low, by up to about half where that atom is much the lighter. Reactants and products are each at their lowest found, and apart, from runs that aren't among those timed here. Atoms count as bonded within 1.22 times the sum of their covalent radii plus 0.1 Å, and hollows of different stacking aren't told apart.", "search": "The learned potential PET-MAD began 18 scans and 40 guesses with the bonds half made, and refined the lowest, which it also tried at 24 other places. Another learned potential climbed from 32 copies of the lowest tops. DFT tried 1 of the lowest paths, and a lower one may exist. Moves between sites and conformers are taken to be faster than the step. One calculator jumped between all these structures, which is the likely cause of any warning on its trajectory's energy.", "known_errors": ["Against 15 barriers of small molecules on Ru, Rh, Ir and NiAl, derived from measurements (three are those of functionals that match molecular beams, one of them RPBE), the mean absolute error was 0.41 eV (46% of the mean size) in rev-vdW-DF2, 0.50 (55%) in r²SCAN+rVV10, 0.35 (39%) in optB88-vdW and 0.16 (18%) in RPBE. On average rev-vdW-DF2 put the 7 from the gas 0.56 eV (77%) too low, the 5 splittings on the surface 0.29 eV (31%) too low and the 3 recombinations 0.28 eV (22%) too high. In rev-vdW-DF2, 29 differences between them of over 0.2 eV (0.87 on average) were 58% off, and 86% had the right sign. So rev-vdW-DF2 missed our pass mark (0.2 eV and 25%, with differences under 50% off and 85% right in sign). RPBE met it. Trends between faces are barely tested. No measured case had a halogen, a precursor or a large ligand, or was on Mo or a silicide.", "A random 162 steps were searched again on PET-MAD alone, about three times as hard and from another seed. In rev-vdW-DF2 its top was over 0.1 eV lower (about 14% of a typical barrier) in 24, and that much higher in 11. Only 10 of the lower ones were converged saddles that lead to the products, and those were at most 0.5 eV lower.", "As a test of the program alone, VASP made r²SCAN+rVV10 single points on the same structures for 1099 steps of smaller fragments without spin. Its barriers differed from our DFT code's by a mean 0.004 eV (0.6% of their mean size), and by at most 0.03."], "outcome": "The top is a saddle that was converged on DFT's forces, with a negative curvature along its mode. DFT relaxations from its two sides gave the structures before and after it. Those could stop at 0.05 eV/Å, so either may be a shelf and no true minimum.", "top_above_the_reactants_eV": {"rev-vdW-DF2": 1.3, "r²SCAN+rVV10": 1.42, "optB88-vdW": 1.33, "RPBE": 1.39, "range": "0.12 eV, 9% of their mean size (0.12 eV without RPBE)"}, "reaction_energy_eV": {"rev-vdW-DF2": 0.41, "r²SCAN+rVV10": 0.5, "optB88-vdW": 0.37, "RPBE": 0.56, "range": "0.19 eV, 41% of their mean size (0.13 eV without RPBE)", "signs": "agree"}, "rates": {"about": "By transition-state theory, at kT/h over the highest in free energy of the top and the two sides, with no tunnelling, diffusion or count of equivalent paths. Where two fragments meet, a constant is per site, and is to be multiplied by both coverages. The adsorbate's atoms vibrate harmonically on a rigid slab, with imaginary modes and those under 50 cm⁻¹ raised to that, which understates the entropy of what is loosely bound.", "°C": [200, 300, 400], "forward": {"rev-vdW-DF2_zero_point_change_to_the_top_eV": -0.18, "rev-vdW-DF2_prefactor_over_the_top_at_300_°C_per_s": "9.6e+12", "log10_rate_constant_per_s": {"rev-vdW-DF2": [1.0, 3.2, 4.7], "r²SCAN+rVV10": [-0.3, 2.1, 3.8], "optB88-vdW": [0.7, 2.9, 4.5], "RPBE": [0.1, 2.4, 4.0], "range": [1.3, 1.1, 0.9], "range_without_RPBE": [1.3, 1.1, 0.9]}}, "backward": {"rev-vdW-DF2_zero_point_change_to_the_top_eV": -0.06, "rev-vdW-DF2_prefactor_over_the_top_at_300_°C_per_s": "1.5e+13", "log10_rate_constant_per_s": {"rev-vdW-DF2": [4.3, 5.9, 7.1], "r²SCAN+rVV10": [3.9, 5.6, 6.8], "optB88-vdW": [3.6, 5.4, 6.6], "RPBE": [5.0, 6.5, 7.5], "range": [1.4, 1.1, 0.9], "range_without_RPBE": [0.7, 0.5, 0.5]}}}, "in_rev-vdW-DF2": {"apart": {"NH*": "N to 2 Al and 1 Ti", "H*": "H to 2 Al and 1 Ti", "N*": "N to 2 Al and 1 Ti"}, "along_the_path": {"before": {"eV_against_the_top_on_the_structures_mesh": -1.32, "parting_N1–H2_Å": 1.02, "bonded": "N to 2 Al and 1 Ti"}, "top": {"eV_against_the_top_on_the_structures_mesh": 0.0, "parting_N1–H2_Å": 1.54, "bonded": "N to 2 Al and 1 Ti; H to 1 Ti"}, "after": {"eV_against_the_top_on_the_structures_mesh": -0.73, "parting_N1–H2_Å": 2.65, "bonded": "N to 2 Al and 1 Ti; H to 2 Al and 1 Ti"}}, "at_the_top": {"bonds_to_the_slab_Å": {"N1–Al(s)": [1.85, 1.88], "N1–Ti(s)": [1.99], "H2–Ti(s)": [1.87]}, "bader_charge_e": -2.12, "bader_charges_e": {"N1": -1.9, "H2": -0.23}, "work_function_eV": {"clean": 4.3, "with_it": 4.23}, "d_band_centre_of_the_bonded_atoms_when_clean_eV": 1.23, "largest_move_of_a_slab_atom_Å": 0.26, "wavenumbers_cm-1": "1288i 400 423 448 610 1340", "structure_Å": "N1 0.00 0.00 0.48; H2 -0.38 -1.48 0.64; Ti(s) 0.07 -1.15 -1.14; Al(s) 1.53 1.01 0.09; Al(s) -1.44 1.11 0.10"}}, "run_times": ["a search for a fragment's poses with the learned potential PET-MAD (86 atoms): 112 s on 16 vCPUs (AMD EPYC).", "a search for a step's saddles with the learned potential PET-MAD (86 atoms): 362 s on 16 vCPUs (Intel Xeon).", "rev-vdW-DF2 search for a saddle and its ends in our DFT code, with the learned potential PET-MAD choosing the steps (86 atoms): 226 s on 16 vCPUs (AMD EPYC).", "rev-vdW-DF2 relaxation of a slab in our DFT code (84 atoms): 22 s on 16 vCPUs (AMD EPYC).", "rev-vdW-DF2 single point on a slab in our DFT code, with a search for lower electronic states, 3 runs (84 to 86 atoms): 23 to 285 s each on 16 vCPUs (AMD EPYC).", "r²SCAN+rVV10 single point on a slab in our DFT code, with a search for lower electronic states, 2 runs (84 to 86 atoms): 95 to 110 s each on 16 vCPUs (AMD EPYC).", "optB88-vdW single point on a slab in our DFT code, with a search for lower electronic states, 2 runs (84 to 86 atoms): 34 to 43 s each on 16 vCPUs (AMD EPYC).", "RPBE single point on a slab in our DFT code, with a search for lower electronic states, 2 runs (84 to 86 atoms): 31 to 87 s each on 16 vCPUs (AMD EPYC, Intel Xeon).", "searches for saddles and their ends with a learned potential, and not DFT (86 atoms): 23 s on one shared H100.", "rev-vdW-DF2 force constants of an adsorbate by finite differences in our DFT code (86 atoms): 106 s on 16 vCPUs (AMD EPYC)."]}